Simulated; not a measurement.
{"material": "monolayer SnSe on Mo(111)", "family": "contacts to monolayer semiconductors", "design": {"channel": "SnSe", "contact": "Mo", "face": "(111)"}, "system": "monolayer SnSe on Mo(111)", "channel": "SnSe", "contact": "Mo", "contact_structure": "bcc", "contact_face": "(111)", "method": "One unstrained sheet on a slab of the contact, relaxed in r²SCAN+rVV10 by our DFT code, with 0.1 eV of Gaussian smearing, from a structure that the learned potential PET-MAD had chosen and relaxed. The free sheet's HSE06 band edges, with spin–orbit shifts from r²SCAN in VASP, are placed by the electrostatic potential at the sheet's innermost atoms. The values are the cells' weighted mean.", "check_against_measurements": {"summary": "Against published spectra of 18 monolayers on clean conductors (such as those of Bruix et al.), hole barriers were 0.20 eV off (root mean square, and 0.64 at worst), and the change from one channel to another 0.13 eV off, while three monolayer transistors' electron barriers (Xing et al. and Liu et al.) were 0.16 to 0.63 eV under the calculated ones. The change from one contact to another is much less sure: in those spectra it was 0.23 eV off, no better than predicting no change (0.20), and in devices, mostly of thicker flakes that were calculated as one sheet, it was 0.34 eV off against 0.42, a gain that rests on one laboratory's series, with only 5 of 14 large calculated changes measured at half their size or more. One more measured contact gave no result, as its relaxation didn't settle. A later comparison, with one spectrum each of MoSSe, WSSe, PtTe₂, phosphorene, arsenene and PbI₂ (such as that of Sakano et al.), was worse: their hole barriers were 0.38 eV off (0.73 for phosphorene), and a change of channel 0.41 eV, against 0.73 for predicting none. Beyond those, only the dichalcogenides of Mo and W, PtSe₂, InSe and GaSe were compared. The other properties, the metallic compounds and most of the other contacts weren't.", "properties": {"electron barrier": {"bar": "missed, with an error of 0.23 eV in a change of contact in spectra, against 0.20 for predicting no change, though it met the bar in devices and, over all the spectra, for a change of channel", "least_change_taken_as_resolved": "0.45 eV"}, "hole barrier": {"bar": "missed, with an error of 0.23 eV in a change of contact in spectra, against 0.20 for predicting no change, though it met the bar in devices and, over all the spectra, for a change of channel", "least_change_taken_as_resolved": "0.45 eV"}}, "failed": {"a barrier's change between two contacts, against spectra": "an error in a change of 0.23 eV, against a bar of 0.40 and 0.20 for predicting no change, though it beat that against devices"}}, "limits": "This is an ideal, clean and static contact to an undoped sheet, unlike a metal that is evaporated straight onto one. The free sheet's edges are moved rigidly, which leaves out the contact's screening of the gap and the mixing of their states. Barriers read from transistors can be far lower. Only pure Fe, Co and Ni have spin, and no charge density wave is looked for, though a contact's free top layer can relax into one. The sheet can shift one thin slab's work function by up to about 0.3 eV.", "caution": "Some of these results are doubtful; see the notes after them.", "definitions": "The electron barrier is the sheet's conduction edge less the Fermi level, and the hole barrier the Fermi level less its valence edge. The spacing is between the two facing planes of atoms. The work of separation parts the two without letting either relax.", "free_sheet": {"structure": "puckered", "lattice_A": [4.163, 4.5], "ionisation_energy_eV": 4.752, "electron_affinity_eV": 3.206}, "values": {"electron_barrier_eV": 0.68, "hole_barrier_eV": 0.865, "work_function_of_slab_underside_eV": 4.101, "vacuum_level_change_on_adding_sheet_eV": 0.5, "rigid_work_of_separation_J_per_m2": 3.952, "spacing_between_outer_planes_A": 1.633}, "cells": [{"contact_thickness": "9 planes", "contact_strains": [0.0409, -0.0361], "area_A2": 206.09, "weight": 0.5, "values": {"electron_barrier_eV": 0.639, "hole_barrier_eV": 0.906, "work_function_of_slab_underside_eV": 4.032, "vacuum_level_change_on_adding_sheet_eV": 0.493, "rigid_work_of_separation_J_per_m2": 3.984, "spacing_between_outer_planes_A": 1.618}, "largest_force_eV_per_A": 0.032, "structure_from_learned_potential": {"cell_A": [[-12.489, -4.5, 0.0], [8.326, -13.501, 0.0], [0.0, 0.0, 26.904]], "symbols": ["Sn", "Sn", "Se", "Se", "Sn", "Sn", "Se", "Se", "Sn", "Sn", "Se", "Se", "Sn", "Sn", "Se", "Se", "Sn", "Sn", "Se", "Se", "Sn", "Sn", "Se", "Se", "Sn", "Sn", "Se", "Se", "Sn", "Sn", "Se", "Se", "Sn", "Sn", "Se", "Se", "Sn", "Sn", "Se", "Se", "Sn", "Sn", "Se", "Se", "Mo", "Mo", "Mo", "Mo", "Mo", "Mo", "Mo", "Mo", "Mo", "Mo", "Mo", "Mo", "Mo", "Mo", "Mo", "Mo", "Mo", "Mo", "Mo", "Mo", "Mo", "Mo", "Mo", "Mo", "Mo", "Mo", "Mo", "Mo", "Mo", "Mo", "Mo", "Mo", "Mo", "Mo", "Mo", "Mo", "Mo", "Mo", "Mo", "Mo", "Mo", "Mo", "Mo", "Mo", "Mo", "Mo", "Mo", "Mo", "Mo", "Mo", "Mo", "Mo", "Mo", "Mo", "Mo", "Mo", "Mo", "Mo", "Mo", "Mo", "Mo", "Mo", "Mo", "Mo", "Mo", "Mo", "Mo", "Mo", "Mo", "Mo", "Mo", "Mo", "Mo", "Mo", "Mo", "Mo", "Mo", "Mo", "Mo", "Mo", "Mo", "Mo", "Mo", "Mo", "Mo", "Mo", "Mo", "Mo", "Mo", "Mo", "Mo", "Mo", "Mo", "Mo", "Mo", "Mo", "Mo", "Mo", "Mo", "Mo", "Mo", "Mo", "Mo", "Mo", "Mo", "Mo", "Mo", "Mo"], "positions_A": [[-7.931, -10.607, 16.406], [-5.352, -8.419, 18.481], [-7.456, -10.15, 19.027], [-6.405, -8.116, 14.811], [-8.202, -5.339, 15.644], [-5.308, -3.074, 17.913], [-7.437, -5.237, 18.1], [-5.348, -3.582, 14.913], [-4.177, -14.627, 15.884], [-1.656, -11.986, 17.922], [-3.288, -14.248, 18.428], [-0.965, -12.995, 15.32], [-3.856, -11.073, 15.089], [-1.87, -8.005, 19.188], [-3.71, -9.846, 19.904], [-2.784, -8.726, 16.582], [-2.88, -6.378, 15.122], [-1.465, -3.515, 19.183], [-3.69, -4.93, 18.681], [-0.662, -3.754, 16.562], [0.641, -15.08, 16.479], [2.696, -11.826, 18.736], [0.46, -13.577, 18.676], [2.582, -13.618, 15.354], [0.341, -9.542, 15.062], [2.084, -7.712, 19.408], [0.23, -9.603, 19.262], [2.638, -7.925, 16.613], [1.38, -5.17, 14.964], [2.822, -3.618, 19.405], [0.698, -5.3, 19.648], [3.12, -3.936, 16.655], [1.184, -1.628, 15.873], [2.84, 0.909, 18.438], [1.153, -1.183, 18.466], [1.927, 1.205, 15.482], [6.428, -15.342, 15.115], [6.516, -12.438, 18.563], [4.372, -14.01, 18.732], [6.507, -12.111, 15.566], [3.11, -10.766, 15.88], [6.887, -8.214, 18.564], [5.267, -10.165, 19.286], [5.93, -8.56, 15.44], [-0.025, 0.047, 13.999], [-4.228, -1.497, 13.822], [-1.106, -4.532, 14.012], [2.167, -7.584, 14.012], [5.171, -10.496, 13.923], [-8.346, -3.034, 13.948], [-5.352, -5.949, 13.892], [-2.153, -8.978, 14.008], [1.062, -12.04, 13.912], [-9.387, -7.44, 14.154], [-6.408, -10.634, 14.081], [-2.985, -13.514, 13.786], [-2.447, -16.029, 13.057], [5.871, -12.985, 13.107], [0.716, -2.509, 13.164], [-8.716, -10.064, 13.14], [-5.543, -13.032, 13.103], [1.65, -14.538, 13.061], [-3.425, -4.002, 13.141], [-0.367, -7.038, 13.24], [2.762, -10.03, 13.108], [-7.715, -5.486, 12.996], [-4.489, -8.539, 13.13], [-1.378, -11.405, 13.178], [-0.694, -14.001, 12.196], [-4.857, -15.501, 12.196], [-10.061, -5.0, 12.196], [-6.939, -8.0, 12.196], [-3.816, -11.001, 12.196], [3.469, -12.501, 12.196], [-1.735, -2.0, 12.196], [1.388, -5.0, 12.196], [4.51, -8.0, 12.196], [-5.898, -3.5, 12.196], [-2.775, -6.5, 12.196], [0.347, -9.5, 12.196], [1.041, -12.001, 11.294], [-3.122, -13.501, 11.294], [0.0, -16.501, 11.294], [-5.204, -6.0, 11.294], [-2.082, -9.0, 11.294], [5.204, -10.501, 11.294], [8.326, -13.501, 11.294], [-9.367, -7.5, 11.294], [-6.245, -10.501, 11.294], [4.163, -15.001, 11.294], [-1.041, -4.5, 11.294], [2.082, -7.5, 11.294], [2.775, -10.001, 10.379], [-1.388, -11.501, 10.379], [1.735, -14.501, 10.379], [-3.469, -4.0, 10.379], [-0.347, -7.0, 10.379], [-5.551, -13.001, 10.379], [-2.428, -16.001, 10.379], [-7.632, -5.5, 10.379], [-4.51, -8.5, 10.379], [5.898, -13.001, 10.379], [0.694, -2.5, 10.379], [-8.673, -10.001, 10.379], [4.51, -8.0, 9.469], [0.347, -9.5, 9.469], [3.469, -12.501, 9.469], [-1.735, -2.0, 9.469], [1.388, -5.0, 9.469], [-3.816, -11.001, 9.469], [-0.694, -14.001, 9.469], [-5.898, -3.5, 9.469], [-2.775, -6.5, 9.469], [-4.857, -15.501, 9.469], [-10.061, -5.0, 9.469], [-6.939, -8.0, 9.469], [-6.245, -10.501, 8.444], [2.082, -7.5, 8.444], [5.204, -10.501, 8.444], [8.326, -13.501, 8.444], [-9.367, -7.5, 8.444], [-2.082, -9.0, 8.444], [1.041, -12.001, 8.444], [4.163, -15.001, 8.444], [-1.041, -4.5, 8.444], [-3.122, -13.501, 8.444], [0.0, -16.501, 8.444], [-5.204, -6.0, 8.444], [-4.51, -8.5, 7.716], [-8.673, -10.001, 7.716], [-5.551, -13.001, 7.716], [-2.428, -16.001, 7.716], [-7.632, -5.5, 7.716], [-0.347, -7.0, 7.716], [2.775, -10.001, 7.716], [5.898, -13.001, 7.716], [0.694, -2.5, 7.716], [-1.388, -11.501, 7.716], [1.735, -14.501, 7.716], [-3.469, -4.0, 7.716], [-2.775, -6.5, 7.0], [-6.939, -8.0, 7.0], [-3.816, -11.001, 7.0], [-0.694, -14.001, 7.0], [-5.898, -3.5, 7.0], [1.388, -5.0, 7.0], [4.51, -8.0, 7.0], [-4.857, -15.501, 7.0], [-10.061, -5.0, 7.0], [0.347, -9.5, 7.0], [3.469, -12.501, 7.0], [-1.735, -2.0, 7.0]]}, "structure_after_dft": {"cell_A": [[-12.489, -4.5, 0.0], [8.326, -13.501, 0.0], [0.0, 0.0, 26.904]], "symbols": ["Sn", "Sn", "Se", "Se", "Sn", "Sn", "Se", "Se", "Sn", "Sn", "Se", "Se", "Sn", "Sn", "Se", "Se", "Sn", "Sn", "Se", "Se", "Sn", "Sn", "Se", "Se", "Sn", "Sn", "Se", "Se", "Sn", "Sn", "Se", "Se", "Sn", "Sn", "Se", "Se", "Sn", "Sn", "Se", "Se", "Sn", "Sn", "Se", "Se", "Mo", "Mo", "Mo", "Mo", "Mo", "Mo", "Mo", "Mo", "Mo", "Mo", "Mo", "Mo", "Mo", "Mo", "Mo", "Mo", "Mo", "Mo", "Mo", "Mo", "Mo", "Mo", "Mo", "Mo", "Mo", "Mo", "Mo", "Mo", "Mo", "Mo", "Mo", "Mo", "Mo", "Mo", "Mo", "Mo", "Mo", "Mo", "Mo", "Mo", "Mo", "Mo", "Mo", "Mo", "Mo", "Mo", "Mo", "Mo", "Mo", "Mo", "Mo", "Mo", "Mo", "Mo", "Mo", "Mo", "Mo", "Mo", "Mo", "Mo", "Mo", "Mo", "Mo", "Mo", "Mo", "Mo", "Mo", "Mo", "Mo", "Mo", "Mo", "Mo", "Mo", "Mo", "Mo", "Mo", "Mo", "Mo", "Mo", "Mo", "Mo", "Mo", "Mo", "Mo", "Mo", "Mo", "Mo", "Mo", "Mo", "Mo", "Mo", "Mo", "Mo", "Mo", "Mo", "Mo", "Mo", "Mo", "Mo", "Mo", "Mo", "Mo", "Mo", "Mo", "Mo", "Mo", "Mo", "Mo"], "positions_A": [[-8.08, -10.74, 16.103], [-5.33, -8.441, 18.218], [-7.005, -10.664, 18.554], [-6.54, -7.994, 14.804], [-8.413, -5.286, 15.77], [-5.259, -2.836, 17.761], [-7.622, -4.8, 18.173], [-5.617, -3.636, 14.804], [-4.004, -14.784, 15.956], [-1.662, -12.367, 18.303], [-2.767, -14.96, 18.417], [-1.05, -12.786, 15.515], [-3.841, -10.989, 15.074], [-1.849, -7.817, 19.124], [-3.713, -9.531, 19.928], [-2.83, -8.627, 16.599], [-2.805, -6.365, 15.097], [-1.671, -3.39, 19.132], [-3.771, -4.846, 18.481], [-0.69, -3.755, 16.562], [0.486, -14.896, 16.208], [2.678, -11.843, 18.778], [0.645, -13.743, 18.67], [2.647, -13.587, 15.399], [0.343, -9.535, 15.055], [2.018, -7.504, 19.404], [0.248, -9.431, 19.311], [2.48, -7.977, 16.609], [1.416, -5.122, 14.959], [2.571, -3.382, 19.425], [0.521, -5.148, 19.619], [3.103, -4.0, 16.749], [1.094, -1.704, 15.922], [2.766, 0.813, 19.498], [1.095, -1.17, 18.656], [1.93, 1.098, 15.445], [6.429, -15.366, 15.069], [6.594, -12.395, 18.513], [4.435, -13.963, 18.82], [6.518, -12.08, 15.595], [3.058, -10.749, 15.945], [7.121, -8.269, 18.187], [5.344, -10.086, 18.946], [5.952, -8.528, 15.455], [-0.003, 0.005, 13.946], [-4.236, -1.532, 13.828], [-1.066, -4.512, 14.0], [2.151, -7.543, 13.962], [5.17, -10.468, 13.939], [-8.299, -3.091, 13.978], [-5.221, -6.001, 13.815], [-2.085, -8.972, 13.984], [1.078, -12.047, 13.899], [-9.34, -7.421, 14.133], [-6.349, -10.528, 13.962], [-2.982, -13.464, 13.858], [-2.435, -15.991, 13.079], [5.866, -12.98, 13.135], [0.717, -2.495, 13.152], [-8.739, -10.019, 13.131], [-5.546, -13.022, 13.11], [1.661, -14.508, 13.088], [-3.439, -3.986, 13.162], [-0.34, -7.012, 13.225], [2.77, -10.042, 13.124], [-7.697, -5.51, 13.088], [-4.509, -8.562, 13.151], [-1.382, -11.416, 13.203], [-0.694, -14.001, 12.186], [-4.857, -15.501, 12.186], [-10.061, -5.0, 12.186], [-6.939, -8.0, 12.186], [-3.816, -11.001, 12.186], [3.469, -12.501, 12.186], [-1.735, -2.0, 12.186], [1.388, -5.0, 12.186], [4.51, -8.0, 12.186], [-5.898, -3.5, 12.186], [-2.775, -6.5, 12.186], [0.347, -9.5, 12.186], [1.041, -12.001, 11.319], [-3.122, -13.501, 11.319], [0.0, -16.501, 11.319], [-5.204, -6.0, 11.319], [-2.082, -9.0, 11.319], [5.204, -10.501, 11.319], [8.326, -13.501, 11.319], [-9.367, -7.5, 11.319], [-6.245, -10.501, 11.319], [4.163, -15.001, 11.319], [-1.041, -4.5, 11.319], [2.082, -7.5, 11.319], [2.775, -10.001, 10.355], [-1.388, -11.501, 10.355], [1.735, -14.501, 10.355], [-3.469, -4.0, 10.355], [-0.347, -7.0, 10.355], [-5.551, -13.001, 10.355], [-2.428, -16.001, 10.355], [-7.632, -5.5, 10.355], [-4.51, -8.5, 10.355], [5.898, -13.001, 10.355], [0.694, -2.5, 10.355], [-8.673, -10.001, 10.355], [4.51, -8.0, 9.474], [0.347, -9.5, 9.474], [3.469, -12.501, 9.474], [-1.735, -2.0, 9.474], [1.388, -5.0, 9.474], [-3.816, -11.001, 9.474], [-0.694, -14.001, 9.474], [-5.898, -3.5, 9.474], [-2.775, -6.5, 9.474], [-4.857, -15.501, 9.474], [-10.061, -5.0, 9.474], [-6.939, -8.0, 9.474], [-6.245, -10.501, 8.44], [2.082, -7.5, 8.44], [5.204, -10.501, 8.44], [8.326, -13.501, 8.44], [-9.367, -7.5, 8.44], [-2.082, -9.0, 8.44], [1.041, -12.001, 8.44], [4.163, -15.001, 8.44], [-1.041, -4.5, 8.44], [-3.122, -13.501, 8.44], [0.0, -16.501, 8.44], [-5.204, -6.0, 8.44], [-4.51, -8.5, 7.735], [-8.673, -10.001, 7.735], [-5.551, -13.001, 7.735], [-2.428, -16.001, 7.735], [-7.632, -5.5, 7.735], [-0.347, -7.0, 7.735], [2.775, -10.001, 7.735], [5.898, -13.001, 7.735], [0.694, -2.5, 7.735], [-1.388, -11.501, 7.735], [1.735, -14.501, 7.735], [-3.469, -4.0, 7.735], [-2.775, -6.5, 7.011], [-6.939, -8.0, 7.011], [-3.816, -11.001, 7.011], [-0.694, -14.001, 7.011], [-5.898, -3.5, 7.011], [1.388, -5.0, 7.011], [4.51, -8.0, 7.011], [-4.857, -15.501, 7.011], [-10.061, -5.0, 7.011], [0.347, -9.5, 7.011], [3.469, -12.501, 7.011], [-1.735, -2.0, 7.011]]}}, {"contact_thickness": "10 planes", "contact_strains": [0.0409, -0.0361], "area_A2": 206.09, "weight": 0.5, "values": {"electron_barrier_eV": 0.721, "hole_barrier_eV": 0.825, "work_function_of_slab_underside_eV": 4.171, "vacuum_level_change_on_adding_sheet_eV": 0.506, "rigid_work_of_separation_J_per_m2": 3.919, "spacing_between_outer_planes_A": 1.648}, "largest_force_eV_per_A": 0.028, "structure_from_learned_potential": {"cell_A": [[-12.489, -4.5, 0.0], [8.326, -13.501, 0.0], [0.0, 0.0, 27.364]], "symbols": ["Sn", "Sn", "Se", "Se", "Sn", "Sn", "Se", "Se", "Sn", "Sn", "Se", "Se", "Sn", "Sn", "Se", "Se", "Sn", "Sn", "Se", "Se", "Sn", "Sn", "Se", "Se", "Sn", "Sn", "Se", "Se", "Sn", "Sn", "Se", "Se", "Sn", "Sn", "Se", "Se", "Sn", "Sn", "Se", "Se", "Sn", "Sn", "Se", "Se", "Mo", "Mo", "Mo", "Mo", "Mo", "Mo", "Mo", "Mo", "Mo", "Mo", "Mo", "Mo", "Mo", "Mo", "Mo", "Mo", "Mo", "Mo", "Mo", "Mo", "Mo", "Mo", "Mo", "Mo", "Mo", "Mo", "Mo", "Mo", "Mo", "Mo", "Mo", "Mo", "Mo", "Mo", "Mo", "Mo", "Mo", "Mo", "Mo", "Mo", "Mo", "Mo", "Mo", "Mo", "Mo", "Mo", "Mo", "Mo", "Mo", "Mo", "Mo", "Mo", "Mo", "Mo", "Mo", "Mo", "Mo", "Mo", "Mo", "Mo", "Mo", "Mo", "Mo", "Mo", "Mo", "Mo", "Mo", "Mo", "Mo", "Mo", "Mo", "Mo", "Mo", "Mo", "Mo", "Mo", "Mo", "Mo", "Mo", "Mo", "Mo", "Mo", "Mo", "Mo", "Mo", "Mo", "Mo", "Mo", "Mo", "Mo", "Mo", "Mo", "Mo", "Mo", "Mo", "Mo", "Mo", "Mo", "Mo", "Mo", "Mo", "Mo", "Mo", "Mo", "Mo", "Mo", "Mo", "Mo", "Mo", "Mo", "Mo", "Mo", "Mo", "Mo", "Mo", "Mo", "Mo", "Mo", "Mo", "Mo"], "positions_A": [[-10.263, -21.28, 15.982], [-9.952, -18.391, 19.336], [-11.645, -20.346, 19.604], [-10.072, -18.05, 16.385], [-13.466, -16.441, 16.789], [-10.163, -14.539, 19.365], [-12.141, -16.243, 19.914], [-10.962, -14.273, 16.262], [-6.953, -24.617, 15.891], [-4.959, -23.043, 20.328], [-6.828, -24.851, 20.025], [-4.96, -22.193, 17.5], [-7.356, -21.144, 16.91], [-5.612, -18.515, 19.083], [-7.752, -20.202, 19.384], [-6.445, -18.26, 16.325], [-8.61, -15.753, 17.064], [-5.117, -14.478, 18.834], [-6.883, -16.293, 19.703], [-4.908, -14.948, 15.824], [-4.192, -25.203, 16.968], [-0.929, -23.195, 18.902], [-3.006, -24.818, 19.604], [-1.714, -23.206, 16.21], [-3.274, -20.22, 16.718], [-0.1, -19.11, 19.426], [-2.202, -20.82, 19.222], [-0.493, -18.792, 16.394], [-2.76, -17.164, 16.944], [-1.311, -14.377, 19.261], [-2.882, -16.699, 19.49], [-1.388, -14.911, 16.287], [-3.805, -11.189, 15.994], [-1.835, -10.085, 20.3], [-3.75, -11.892, 20.015], [-1.694, -9.35, 17.475], [0.453, -26.056, 15.97], [2.09, -24.212, 19.91], [0.853, -26.343, 18.645], [2.619, -23.263, 17.406], [1.396, -21.389, 15.974], [3.446, -18.934, 20.364], [1.675, -20.916, 20.262], [3.367, -18.711, 17.475], [-0.126, -0.122, 14.843], [-4.172, -1.47, 14.876], [-1.052, -4.527, 14.855], [1.963, -7.488, 14.925], [5.255, -10.581, 14.737], [-8.457, -3.054, 14.75], [-5.253, -5.989, 14.835], [-2.037, -9.131, 14.869], [1.05, -11.932, 14.794], [-9.499, -7.475, 14.9], [-6.279, -10.521, 14.846], [-3.019, -13.53, 14.778], [-2.509, -16.068, 13.99], [5.843, -13.04, 13.906], [0.638, -2.501, 13.949], [-8.655, -10.006, 14.08], [-5.554, -12.947, 14.081], [1.69, -14.502, 13.994], [-3.447, -3.999, 14.049], [-0.386, -7.004, 14.011], [2.796, -9.995, 14.048], [-7.655, -5.508, 14.037], [-4.489, -8.515, 14.08], [-1.388, -11.504, 13.946], [-0.694, -14.001, 13.09], [-4.857, -15.501, 13.09], [-10.061, -5.0, 13.09], [-6.939, -8.0, 13.09], [-3.816, -11.001, 13.09], [3.469, -12.501, 13.09], [-1.735, -2.0, 13.09], [1.388, -5.0, 13.09], [4.51, -8.0, 13.09], [-5.898, -3.5, 13.09], [-2.775, -6.5, 13.09], [0.347, -9.5, 13.09], [1.041, -12.001, 12.235], [-3.122, -13.501, 12.235], [0.0, -16.501, 12.235], [-5.204, -6.0, 12.235], [-2.082, -9.0, 12.235], [5.204, -10.501, 12.235], [8.326, -13.501, 12.235], [-9.367, -7.5, 12.235], [-6.245, -10.501, 12.235], [4.163, -15.001, 12.235], [-1.041, -4.5, 12.235], [2.082, -7.5, 12.235], [2.775, -10.001, 11.273], [-1.388, -11.501, 11.273], [1.735, -14.501, 11.273], [-3.469, -4.0, 11.273], [-0.347, -7.0, 11.273], [-5.551, -13.001, 11.273], [-2.428, -16.001, 11.273], [-7.632, -5.5, 11.273], [-4.51, -8.5, 11.273], [5.898, -13.001, 11.273], [0.694, -2.5, 11.273], [-8.673, -10.001, 11.273], [4.51, -8.0, 10.38], [0.347, -9.5, 10.38], [3.469, -12.501, 10.38], [-1.735, -2.0, 10.38], [1.388, -5.0, 10.38], [-3.816, -11.001, 10.38], [-0.694, -14.001, 10.38], [-5.898, -3.5, 10.38], [-2.775, -6.5, 10.38], [-4.857, -15.501, 10.38], [-10.061, -5.0, 10.38], [-6.939, -8.0, 10.38], [-6.245, -10.501, 9.45], [2.082, -7.5, 9.45], [5.204, -10.501, 9.45], [8.326, -13.501, 9.45], [-9.367, -7.5, 9.45], [-2.082, -9.0, 9.45], [1.041, -12.001, 9.45], [4.163, -15.001, 9.45], [-1.041, -4.5, 9.45], [-3.122, -13.501, 9.45], [0.0, -16.501, 9.45], [-5.204, -6.0, 9.45], [-4.51, -8.5, 8.442], [-8.673, -10.001, 8.442], [-5.551, -13.001, 8.442], [-2.428, -16.001, 8.442], [-7.632, -5.5, 8.442], [-0.347, -7.0, 8.442], [2.775, -10.001, 8.442], [5.898, -13.001, 8.442], [0.694, -2.5, 8.442], [-1.388, -11.501, 8.442], [1.735, -14.501, 8.442], [-3.469, -4.0, 8.442], [-2.775, -6.5, 7.711], [-6.939, -8.0, 7.711], [-3.816, -11.001, 7.711], [-0.694, -14.001, 7.711], [-5.898, -3.5, 7.711], [1.388, -5.0, 7.711], [4.51, -8.0, 7.711], [-4.857, -15.501, 7.711], [-10.061, -5.0, 7.711], [0.347, -9.5, 7.711], [3.469, -12.501, 7.711], [-1.735, -2.0, 7.711], [-1.041, -4.5, 7.0], [-5.204, -6.0, 7.0], [-2.082, -9.0, 7.0], [1.041, -12.001, 7.0], [-4.163, -1.5, 7.0], [-9.367, -7.5, 7.0], [-6.245, -10.501, 7.0], [-3.122, -13.501, 7.0], [-8.326, -3.0, 7.0], [2.082, -7.5, 7.0], [5.204, -10.501, 7.0], [0.0, 0.0, 7.0]]}, "structure_after_dft": {"cell_A": [[-12.489, -4.5, 0.0], [8.326, -13.501, 0.0], [0.0, 0.0, 27.364]], "symbols": ["Sn", "Sn", "Se", "Se", "Sn", "Sn", "Se", "Se", "Sn", "Sn", "Se", "Se", "Sn", "Sn", "Se", "Se", "Sn", "Sn", "Se", "Se", "Sn", "Sn", "Se", "Se", "Sn", "Sn", "Se", "Se", "Sn", "Sn", "Se", "Se", "Sn", "Sn", "Se", "Se", "Sn", "Sn", "Se", "Se", "Sn", "Sn", "Se", "Se", "Mo", "Mo", "Mo", "Mo", "Mo", "Mo", "Mo", "Mo", "Mo", "Mo", "Mo", "Mo", "Mo", "Mo", "Mo", "Mo", "Mo", "Mo", "Mo", "Mo", "Mo", "Mo", "Mo", "Mo", "Mo", "Mo", "Mo", "Mo", "Mo", "Mo", "Mo", "Mo", "Mo", "Mo", "Mo", "Mo", "Mo", "Mo", "Mo", "Mo", "Mo", "Mo", "Mo", "Mo", "Mo", "Mo", "Mo", "Mo", "Mo", "Mo", "Mo", "Mo", "Mo", "Mo", "Mo", "Mo", "Mo", "Mo", "Mo", "Mo", "Mo", "Mo", "Mo", "Mo", "Mo", "Mo", "Mo", "Mo", "Mo", "Mo", "Mo", "Mo", "Mo", "Mo", "Mo", "Mo", "Mo", "Mo", "Mo", "Mo", "Mo", "Mo", "Mo", "Mo", "Mo", "Mo", "Mo", "Mo", "Mo", "Mo", "Mo", "Mo", "Mo", "Mo", "Mo", "Mo", "Mo", "Mo", "Mo", "Mo", "Mo", "Mo", "Mo", "Mo", "Mo", "Mo", "Mo", "Mo", "Mo", "Mo", "Mo", "Mo", "Mo", "Mo", "Mo", "Mo", "Mo", "Mo", "Mo", "Mo"], "positions_A": [[-10.222, -21.334, 15.891], [-10.227, -18.357, 19.234], [-12.254, -19.74, 19.784], [-10.084, -18.136, 16.374], [-13.491, -16.727, 16.751], [-9.479, -15.426, 19.628], [-13.259, -15.682, 20.64], [-10.953, -14.337, 16.318], [-6.886, -24.525, 15.88], [-5.041, -22.775, 20.29], [-6.702, -24.849, 19.956], [-5.066, -21.887, 17.479], [-7.469, -20.955, 17.085], [-5.774, -18.35, 19.427], [-8.172, -20.02, 19.492], [-6.363, -18.191, 16.416], [-8.693, -15.791, 16.807], [-5.541, -14.402, 18.826], [-6.981, -16.166, 20.408], [-4.927, -14.95, 15.707], [-4.285, -25.429, 17.021], [-1.109, -22.88, 18.683], [-2.934, -24.294, 19.894], [-2.381, -23.095, 15.692], [-3.202, -20.031, 16.734], [0.034, -18.86, 19.19], [-2.21, -20.408, 19.212], [-0.52, -18.752, 16.329], [-3.085, -16.978, 17.07], [-1.686, -13.368, 19.457], [-3.521, -16.44, 19.505], [-1.454, -15.083, 16.284], [-3.785, -11.156, 15.894], [-2.961, -9.906, 20.066], [-4.625, -12.407, 20.42], [-1.795, -9.634, 17.384], [0.415, -25.998, 15.942], [1.564, -24.389, 19.781], [0.134, -26.331, 18.605], [2.74, -23.436, 17.492], [1.419, -21.462, 15.953], [3.462, -19.087, 20.276], [1.591, -20.928, 19.751], [3.444, -18.708, 17.438], [-0.088, -0.096, 14.83], [-4.114, -1.482, 14.878], [-0.985, -4.501, 14.829], [1.939, -7.566, 14.824], [5.277, -10.49, 14.68], [-8.435, -3.094, 14.727], [-5.211, -6.04, 14.832], [-2.028, -9.058, 14.854], [1.038, -11.92, 14.778], [-9.466, -7.425, 14.845], [-6.299, -10.529, 14.861], [-3.006, -13.526, 14.767], [-2.483, -16.09, 13.955], [5.843, -13.048, 13.928], [0.643, -2.438, 13.943], [-8.654, -10.025, 14.089], [-5.547, -12.915, 14.074], [1.678, -14.493, 13.981], [-3.433, -3.982, 14.038], [-0.417, -7.034, 13.98], [2.772, -10.003, 14.028], [-7.634, -5.532, 14.003], [-4.487, -8.492, 14.071], [-1.367, -11.496, 13.947], [-0.694, -14.001, 13.076], [-4.857, -15.501, 13.076], [-10.061, -5.0, 13.076], [-6.939, -8.0, 13.076], [-3.816, -11.001, 13.076], [3.469, -12.501, 13.076], [-1.735, -2.0, 13.076], [1.388, -5.0, 13.076], [4.51, -8.0, 13.076], [-5.898, -3.5, 13.076], [-2.775, -6.5, 13.076], [0.347, -9.5, 13.076], [1.041, -12.001, 12.204], [-3.122, -13.501, 12.204], [0.0, -16.501, 12.204], [-5.204, -6.0, 12.204], [-2.082, -9.0, 12.204], [5.204, -10.501, 12.204], [8.326, -13.501, 12.204], [-9.367, -7.5, 12.204], [-6.245, -10.501, 12.204], [4.163, -15.001, 12.204], [-1.041, -4.5, 12.204], [2.082, -7.5, 12.204], [2.775, -10.001, 11.288], [-1.388, -11.501, 11.288], [1.735, -14.501, 11.288], [-3.469, -4.0, 11.288], [-0.347, -7.0, 11.288], [-5.551, -13.001, 11.288], [-2.428, -16.001, 11.288], [-7.632, -5.5, 11.288], [-4.51, -8.5, 11.288], [5.898, -13.001, 11.288], [0.694, -2.5, 11.288], [-8.673, -10.001, 11.288], [4.51, -8.0, 10.348], [0.347, -9.5, 10.348], [3.469, -12.501, 10.348], [-1.735, -2.0, 10.348], [1.388, -5.0, 10.348], [-3.816, -11.001, 10.348], [-0.694, -14.001, 10.348], [-5.898, -3.5, 10.348], [-2.775, -6.5, 10.348], [-4.857, -15.501, 10.348], [-10.061, -5.0, 10.348], [-6.939, -8.0, 10.348], [-6.245, -10.501, 9.464], [2.082, -7.5, 9.464], [5.204, -10.501, 9.464], [8.326, -13.501, 9.464], [-9.367, -7.5, 9.464], [-2.082, -9.0, 9.464], [1.041, -12.001, 9.464], [4.163, -15.001, 9.464], [-1.041, -4.5, 9.464], [-3.122, -13.501, 9.464], [0.0, -16.501, 9.464], [-5.204, -6.0, 9.464], [-4.51, -8.5, 8.446], [-8.673, -10.001, 8.446], [-5.551, -13.001, 8.446], [-2.428, -16.001, 8.446], [-7.632, -5.5, 8.446], [-0.347, -7.0, 8.446], [2.775, -10.001, 8.446], [5.898, -13.001, 8.446], [0.694, -2.5, 8.446], [-1.388, -11.501, 8.446], [1.735, -14.501, 8.446], [-3.469, -4.0, 8.446], [-2.775, -6.5, 7.721], [-6.939, -8.0, 7.721], [-3.816, -11.001, 7.721], [-0.694, -14.001, 7.721], [-5.898, -3.5, 7.721], [1.388, -5.0, 7.721], [4.51, -8.0, 7.721], [-4.857, -15.501, 7.721], [-10.061, -5.0, 7.721], [0.347, -9.5, 7.721], [3.469, -12.501, 7.721], [-1.735, -2.0, 7.721], [-1.041, -4.5, 7.009], [-5.204, -6.0, 7.009], [-2.082, -9.0, 7.009], [1.041, -12.001, 7.009], [-4.163, -1.5, 7.009], [-9.367, -7.5, 7.009], [-6.245, -10.501, 7.009], [-3.122, -13.501, 7.009], [-8.326, -3.0, 7.009], [2.082, -7.5, 7.009], [5.204, -10.501, 7.009], [0.0, 0.0, 7.009]]}}], "notes_on_the_results": {"notes": ["in the first cell, the atoms of the sheet's lowest plane lie from 1.02 to 2.27 Å over the contact's top plane, and the barriers are means over places that differ by up to 0.79 eV", "in the second cell, the atoms of the sheet's lowest plane lie from 1.07 to 2.28 Å over the contact's top plane, and the barriers are means over places that differ by up to 0.56 eV", "a bond in the sheet has changed by over 10%, so the barriers only say where the free sheet's edges would lie"]}, "run_times": ["starting structure from the learned potential PET-MAD, 2 runs (152 to 164 atoms): 140 to 154 s each on 16 vCPUs (AMD EPYC, Intel Xeon).", "r²SCAN+rVV10 relaxation in our DFT code, 3 runs (152 to 164 atoms): 1,394 to 5,603 s each on 60 vCPUs (AMD EPYC).", "r²SCAN+rVV10 single point in our DFT code, 2 runs (152 to 164 atoms): 278 to 400 s each on 60 vCPUs (AMD EPYC).", "r²SCAN+rVV10 single points on the whole and its two parts in our DFT code, 2 runs (152 to 164 atoms): 517 to 761 s each on 60 vCPUs (AMD EPYC)."]}